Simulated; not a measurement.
{"material": "amorphous Si₇₂La₂₈ oxynitride with 69% N", "family": "silicate glasses and oxynitrides", "design": {"base": "Si", "second": "La", "second_percent": 28, "third": null, "third_percent": 0, "fourth": null, "fourth_percent": 0, "nitrogen": 69}, "nominal_atomic_percent": {"La": 11.75, "N": 40.04, "O": 17.99, "Si": 30.22}, "method": "One cell of this glass, which learned potentials quenched from the melt and DFT then relaxed. One cell's values scatter about the glass's. Springs kept the hot anions from pairing. So fast a quench leaves more disorder than a real glass has, and the composition may really crystallise or unmix. VASP then calculated the cells in r²SCAN+rVV10 at one k-point, without spin. A cell counts as relaxed if no force is over 0.15 eV/Å. A learned potential proposes how the ions follow a strain or a field, and directions in which it slides are pinned. That can leave one cell's modulus a fifth too high. The moduli are Voigt's averages, an upper bound. Neighbours are counted within 1.32 times the cation's usual distance to its three nearest anions, and their means are over the cations. The mean bond length averages each kind of bond's median. The formation energy is from the elements' crystals and molecules, whose runs had their own cutoff and k-meshes, with no correction. The electrons' responses are plain r²SCAN's. The spectrum is of independent electrons on a finer mesh, with the empty bands raised by HSE06's shift. Tauc's line is fitted where α is 30,000 to 200,000 per cm, and no gap is given where it ends well below the cells' lowest transitions. The index is at 633 nm, from ε∞ in a finite field, with that spectrum's dispersion.", "check_against_measurements": {"summary": "Against measurements on dense films and bulk glasses of oxides and oxynitrides, this method's mean error, and its root-mean-square error in a change, were: density 1% low and 5% (45 cases); Young's modulus 18% low and 21% (29 cases); index 1% high and 3% (34 cases); dielectric constant κ 3% low and 37% (76 cases); Tauc gap 13% low and 23% (31 cases, and 1 with no value). Over amorphous materials of all sorts, they were 1% high and 2% for 50 bond lengths, and 1% high and 13% for 53 coordination numbers. No formation energy or thermal conductivity was compared.", "properties": {"density": {"bar": "met", "least_change_taken_as_resolved": "12%"}, "Young's modulus": {"bar": "missed, with an error in a change of 21% (23% among films), against a bar of 11% and 64% for predicting no change", "least_change_taken_as_resolved": "26%"}, "refractive index": {"bar": "missed, with an error in a change of 4.1% among films, against a bar of 3.5% and 19% for predicting no change", "least_change_taken_as_resolved": "7%"}, "dielectric constant κ": {"bar": "missed, with an error in a change of 37% (45% among films), against a bar of 15% and 90% for predicting no change", "least_change_taken_as_resolved": "57%"}, "Tauc gap": {"bar": "missed, with an error in a change of 23%, against a bar of 9% and 39% for predicting no change", "least_change_taken_as_resolved": "26%"}, "mean bond length": {"bar": "missed, with an error in a change of 2.7% among films, against a bar of 2% and 22% for predicting no change", "least_change_taken_as_resolved": "4%"}, "mean coordination number": {"bar": "missed, with an error in a change of 13% (15% among films), against a bar of 10% and 69% for predicting no change", "least_change_taken_as_resolved": "17%"}}}, "atoms_in_the_cell": {"La": 11, "N": 39, "O": 18, "Si": 30}, "density_g_per_cm3": 4.191, "youngs_modulus_gpa": 150.911, "mean_coordination": 4.78, "mean_bond_length_angstrom": 2.037, "formation_energy_ev_per_atom": -1.896, "static_dielectric_constant": 12.911, "refractive_index": 2.054, "tauc_gap_ev": 4.364, "bulk_modulus_gpa": 115.398, "shear_modulus_gpa": 58.856, "electronic_dielectric_constant": 4.082, "hse06_gap_between_levels_at_gamma_ev": 4.044, "failures": [], "structure_from_the_learned_potential": {"cubic_cell_side_angstrom": 10.847, "positions_angstrom": {"La": [[3.173, 5.543, 8.063], [10.448, 7.513, 9.549], [0.158, 10.393, 6.113], [6.914, 5.216, 5.641], [9.212, 2.563, 10.701], [4.279, 8.717, 5.491], [9.414, 2.794, 3.635], [2.145, 9.79, 10.833], [9.077, 9.898, 1.418], [3.853, 5.874, 2.616], [3.873, 2.113, 0.619]], "N": [[9.479, 9.165, 7.908], [2.463, 10.26, 8.331], [2.59, 4.167, 6.262], [6.602, 10.109, 1.43], [5.562, 1.647, 2.481], [0.912, 3.141, 4.275], [5.964, 4.377, 3.45], [0.47, 7.703, 4.012], [2.635, 3.791, 2.104], [0.565, 5.628, 8.284], [9.018, 5.722, 3.614], [0.361, 5.701, 5.558], [3.952, 5.935, 0.087], [0.51, 2.96, 9.404], [2.173, 7.537, 1.489], [5.804, 10.282, 9.194], [3.925, 2.436, 4.486], [0.719, 9.769, 2.113], [6.969, 2.248, 4.917], [2.182, 1.135, 3.126], [6.867, 10.347, 4.181], [2.936, 10.752, 5.642], [5.218, 4.054, 6.813], [7.237, 6.207, 1.463], [10.562, 3.517, 6.719], [10.036, 7.527, 1.487], [4.11, 1.81, 7.302], [6.475, 5.522, 9.642], [2.134, 7.682, 9.514], [9.377, 4.775, 9.958], [4.294, 3.65, 9.406], [5.759, 8.173, 10.422], [1.222, 5.331, 0.053], [6.652, 2.196, 8.766], [7.323, 10.789, 6.939], [4.257, 8.071, 7.833], [10.17, 0.905, 7.973], [8.633, 5.645, 7.421], [1.735, 8.119, 6.676]], "O": [[8.156, 8.256, 3.004], [8.002, 3.449, 1.769], [10.464, 9.933, 10.233], [6.828, 8.207, 7.674], [10.178, 1.071, 2.149], [5.594, 4.079, 0.885], [4.38, 10.366, 3.47], [1.593, 1.099, 0.667], [8.188, 7.151, 9.876], [1.505, 1.598, 6.999], [2.984, 6.851, 4.684], [10.694, 3.474, 1.49], [4.227, 10.584, 0.443], [8.241, 0.206, 9.639], [0.847, 5.481, 2.848], [8.382, 8.638, 5.582], [6.188, 7.566, 4.623], [9.19, 0.714, 5.017]], "Si": [[5.237, 2.867, 8.174], [1.498, 7.175, 5.33], [10.618, 6.092, 3.931], [0.258, 4.599, 9.628], [0.711, 8.082, 2.281], [1.042, 3.972, 5.689], [6.795, 6.863, 10.728], [2.615, 8.579, 8.088], [10.265, 5.19, 7.112], [5.606, 8.625, 8.711], [3.906, 3.123, 6.156], [3.389, 0.633, 4.209], [2.332, 2.813, 3.478], [5.895, 0.02, 2.773], [5.066, 4.806, 10.342], [5.655, 9.864, 0.066], [9.658, 10.525, 8.925], [8.682, 6.807, 2.315], [8.016, 9.173, 7.088], [6.926, 0.574, 8.553], [2.866, 0.637, 7.221], [0.923, 0.587, 2.072], [8.16, 5.552, 9.08], [0.252, 2.287, 7.894], [1.081, 4.466, 1.569], [7.337, 8.686, 4.325], [2.416, 6.653, 0.041], [7.565, 0.696, 5.338], [6.807, 4.507, 1.938], [5.735, 2.671, 3.802]]}}, "structure_relaxed_by_dft": {"cubic_cell_side_angstrom": 10.828, "positions_angstrom": {"La": [[3.139, 5.518, 8.086], [10.429, 7.478, 9.575], [0.182, 10.346, 6.091], [6.891, 5.287, 5.657], [9.208, 2.526, 10.679], [4.236, 8.695, 5.475], [9.409, 2.812, 3.628], [2.118, 9.78, 10.808], [9.044, 9.892, 1.431], [3.962, 5.92, 2.586], [3.846, 2.106, 0.627]], "N": [[9.473, 9.12, 7.889], [2.457, 10.234, 8.313], [2.579, 4.148, 6.27], [6.586, 10.101, 1.408], [5.569, 1.664, 2.472], [0.917, 3.14, 4.259], [5.969, 4.384, 3.466], [0.466, 7.698, 4.027], [2.649, 3.836, 2.115], [0.563, 5.608, 8.277], [8.98, 5.72, 3.63], [0.357, 5.682, 5.566], [3.959, 5.953, 0.081], [0.519, 2.953, 9.384], [2.166, 7.549, 1.491], [5.792, 10.258, 9.146], [3.926, 2.436, 4.483], [0.707, 9.766, 2.144], [6.993, 2.244, 4.901], [2.193, 1.157, 3.103], [6.88, 10.339, 4.15], [2.923, 10.74, 5.625], [5.21, 4.052, 6.822], [7.215, 6.185, 1.465], [10.534, 3.494, 6.704], [10.015, 7.526, 1.494], [4.117, 1.8, 7.297], [6.46, 5.496, 9.633], [2.129, 7.666, 9.494], [9.37, 4.777, 9.956], [4.29, 3.623, 9.416], [5.745, 8.159, 10.393], [1.231, 5.335, 0.053], [6.66, 2.19, 8.773], [7.333, 10.76, 6.914], [4.252, 8.025, 7.809], [10.142, 0.892, 7.965], [8.616, 5.631, 7.418], [1.751, 8.093, 6.66]], "O": [[8.102, 8.236, 2.968], [7.993, 3.44, 1.753], [10.445, 9.907, 10.224], [6.818, 8.166, 7.636], [10.142, 1.085, 2.133], [5.556, 4.098, 0.926], [4.384, 10.356, 3.466], [1.58, 1.1, 0.658], [8.163, 7.143, 9.867], [1.503, 1.589, 6.999], [2.985, 6.812, 4.652], [10.694, 3.473, 1.474], [4.217, 10.584, 0.418], [8.222, 0.178, 9.634], [0.795, 5.496, 2.833], [8.344, 8.578, 5.549], [6.118, 7.564, 4.545], [9.212, 0.689, 4.989]], "Si": [[5.239, 2.857, 8.177], [1.497, 7.145, 5.322], [10.584, 6.094, 3.945], [0.259, 4.587, 9.624], [0.704, 8.078, 2.294], [1.037, 3.949, 5.686], [6.767, 6.847, 10.714], [2.617, 8.553, 8.077], [10.243, 5.169, 7.11], [5.597, 8.596, 8.676], [3.903, 3.118, 6.155], [3.382, 0.647, 4.198], [2.349, 2.838, 3.467], [5.892, 0.035, 2.756], [5.05, 4.792, 10.338], [5.645, 9.851, 0.04], [9.637, 10.483, 8.907], [8.66, 6.792, 2.31], [8.013, 9.138, 7.06], [6.919, 0.568, 8.525], [2.868, 0.634, 7.209], [0.914, 0.597, 2.072], [8.142, 5.53, 9.076], [0.242, 2.269, 7.88], [1.093, 4.481, 1.577], [7.299, 8.678, 4.291], [2.417, 6.661, 0.05], [7.581, 0.691, 5.32], [6.804, 4.502, 1.951], [5.746, 2.675, 3.809]]}}, "run_times": ["melt and quench on the learned potential PET-MAD-S 1.6 (with VASP's single points, to correct its pressure), 6 runs (98 to 100 atoms): 6,746 to 7,704 s each on 4 vCPUs (AMD EPYC).", "r²SCAN+rVV10 relaxation in VASP, 6 runs (98 to 100 atoms): 298 to 1,085 s each on 16 vCPUs (AMD EPYC, Intel Xeon).", "r²SCAN response to a field in VASP, 4 runs (98 to 100 atoms): 1,484 to 2,953 s each on 16 vCPUs (AMD EPYC, Intel Xeon).", "r²SCAN+rVV10 force constants in VASP, 4 runs (98 to 100 atoms): 539 to 1,077 s each on 16 vCPUs (AMD EPYC).", "r²SCAN+rVV10 elastic constants in VASP, 6 runs (98 to 100 atoms): 938 to 1,496 s each on 16 vCPUs (AMD EPYC).", "HSE06 levels in VASP, 4 runs (98 to 100 atoms): 151 to 305 s each on 16 vCPUs (AMD EPYC, Intel Xeon).", "r²SCAN optical spectrum in VASP, 4 runs (98 to 100 atoms): 775 to 886 s each on 16 vCPUs (AMD EPYC).", "r²SCAN response to a field in VASP (again, by damped steps, as the Born charges had missed their sum rule) (100 atoms): 3,096 s on 16 vCPUs (AMD EPYC)."]}